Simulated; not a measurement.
{"formula": "CaLaPS", "space_group": "R3m", "property": "lattice thermal conductivity", "of": {"temperature_K": 300}, "method": {"name": "the phonons' Boltzmann equation with three-phonon, four-phonon and isotope scattering, and wave-like tunnelling between branches, on forces from r²SCAN+rVV10", "program": "The DFT code, phono3py 4.13 and FourPhonon 1.3, with our own scripts for the force constants", "known_error": "In our test of r²SCAN near 300 K on 44 crystals that are bonded in three dimensions, it lay typically 13% above single crystals' measured values and 50% above polycrystals', and one in ten was off by a factor of 2."}, "notes": ["The crystal is taken as perfectly ordered, and any mixing of its elements on one kind of site, as in a solid solution, would usually lower the conductivity, and greatly if their masses differ widely.", "The conductivity is a mean over directions, for the perfect lattice as it is at 0 K, whether or not that survives to this temperature.", "The force constants were fitted to the forces in 150 randomly displaced supercells, with Born charges found by perturbation theory with r²SCAN.", "The strongest bonds set the cubic forces' share, which says little of a loosely held atom.", "The carriers' medians are weighted by the heat that each mode carries, and that of the free path needn't be the product of the other two. These medians follow whichever modes still carry the heat, so more scattering can raise them.", "Branches are counted from the lowest at each wavevector.", "The phonons' mesh has 3,249 wavevectors, and a listed mode's share of the heat is that of all its equivalent wavevectors together. The modes nearest Γ also stand for the longer waves that the mesh misses, so their shares, and those of the lowest frequencies, depend on the mesh.", "Tunnelling between branches is in the conductivity, and is left out of the shares of the heat and of the medians.", "The grains' walls are taken to scatter every phonon. The values by axis within one grain include tunnelling.", "Wavevectors q are in the reciprocal axes of the conventional cell.", "The remaining notes are on the crystal's structure and ground state.", "The gap in r²SCAN+rVV10 is typically 20 to 30% too narrow, by our tests."], "values": {"conductivity_W_per_m_K": 7.0, "conductivity_by_axis_W_per_m_K": {"a": 8.0, "b": 8.0, "c": 4.9}, "isotopically_pure_conductivity_W_per_m_K": 7.1, "conductivity_in_100_nm_grains_W_per_m_K": 4.6, "conductivity_by_axis_within_one_100_nm_grain_W_per_m_K": {"a": 5.5, "b": 5.5, "c": 2.6}, "frequency_below_which_heat_is_carried_in_100_nm_grains_cm-1": {"50%": 85, "90%": 173}, "percent_of_heat_by_the_lowest_three_branches_in_100_nm_grains": 74, "lattice_thermal_diffusivity_mm2_per_s": 4.6, "isochoric_heat_capacity_MJ_per_m3_K": 1.51, "heat_carriers": {"median_free_path_nm": 33, "median_speed_km_per_s": 2.5, "median_lifetime_ps": 12, "percent_of_heat_capacity_that_carries_half_the_heat": 2.5}, "frequency_below_which_heat_is_carried_cm-1": {"50%": 69, "90%": 159}, "percent_of_heat_by_frequency_cm-1": {"0 to 40": 24, "40 to 60": 19, "60 to 80": 18, "80 to 100": 11, "100 to 120": 8, "120 to 140": 5, "140 to 160": 6, "160 to 180": 4, "180 to 200": 2, "over 200": 4}, "percent_of_heat_by_branch": {"1": 35, "2": 20, "3": 27, "4": 6, "5": 6, "6": 1, "7 to 12": 5}, "modes_that_carry_the_most_heat": [{"branch": 1, "at": "q = (1/19, 1/19, 0)", "equivalent_wavevectors": 6, "frequency_cm-1": 25, "speed_km_per_s": 2.9, "lifetime_ps": 270, "percent_of_heat": 3.3}, {"branch": 3, "at": "q = (0, 0, 1/3)", "equivalent_wavevectors": 2, "frequency_cm-1": 27, "speed_km_per_s": 4.9, "lifetime_ps": 140, "percent_of_heat": 2.7}, {"branch": 3, "at": "q = (1/19, 0, 0)", "equivalent_wavevectors": 6, "frequency_cm-1": 27, "speed_km_per_s": 5.5, "lifetime_ps": 41, "percent_of_heat": 2.2}, {"branch": 1, "at": "q = (0, 1/19, 1/3)", "equivalent_wavevectors": 6, "frequency_cm-1": 21, "speed_km_per_s": 2.9, "lifetime_ps": 140, "percent_of_heat": 2.0}, {"branch": 1, "at": "q = (1/19, 1/19, 2/3)", "equivalent_wavevectors": 12, "frequency_cm-1": 39, "speed_km_per_s": 2.7, "lifetime_ps": 110, "percent_of_heat": 1.9}, {"branch": 2, "at": "q = (1/19, 0, 1/3)", "equivalent_wavevectors": 6, "frequency_cm-1": 22, "speed_km_per_s": 2.9, "lifetime_ps": 120, "percent_of_heat": 1.8}, {"branch": 1, "at": "q = (1/19, 0, 1/3)", "equivalent_wavevectors": 6, "frequency_cm-1": 22, "speed_km_per_s": 2.9, "lifetime_ps": 120, "percent_of_heat": 1.7}, {"branch": 3, "at": "q = (0, 1/19, 1/3)", "equivalent_wavevectors": 6, "frequency_cm-1": 39, "speed_km_per_s": 5.1, "lifetime_ps": 27, "percent_of_heat": 1.2}], "heat_capacity_weighted_anharmonic_linewidth_percent_of_frequency": 1.0, "cubic_forces_at_classical_thermal_displacements_percent_of_harmonic": 16, "four_phonon_percent_of_heat_carrying_phonons_scattering": 7, "tunnelling_percent_of_conductivity": 1}, "structure": {"cell": {"a": 4.196, "c": 20.209}, "sites": [["Ca", "3a", 0, 0, 0], ["La", "3a", 0, 0, 0.4949], ["P", "3a", 0, 0, 0.7492], ["S", "3a", 0, 0, 0.2504]], "relaxed_in": "r²SCAN+rVV10", "starting_structure": "a calculated one from the Alexandria database"}, "ground_state": {"method": "r²SCAN+rVV10", "program": "dft", "energy_above_hull_meV_per_atom": 77, "magnetic_order": "none"}, "notes_on_the_results": {"notes": ["The conductivity would be 8% higher without four-phonon scattering, and unchanged in the relaxation-time approximation.", "Our own correction for the longest sound waves, which phono3py's mesh samples poorly, gives 7% of the conductivity.", "By the fitted force constants, the lowest optical mode at Γ is 124 cm⁻¹, moving the atoms mostly perpendicular to c, with 44% of its kinetic energy on Ca, 39% on La and 14% on S; and the lowest mode of the waves that double the cell, at q = (0, 0, 3/2), is 60 cm⁻¹, moving the atoms mostly perpendicular to c, with 85% of its kinetic energy on La. A mode can be low because its atoms are heavy, so these shares needn't show which atom is held most loosely.", "A separate calculation of its harmonic spectrum, by frozen waves, found no imaginary mode at its own wavevectors."]}, "run_times": {"this_property": ["Drawing of randomly displaced supercells: 1 s on 4 vCPUs (Intel Xeon).", "r²SCAN+rVV10 single point, 60 runs: from 6 s (32 atoms, 12 k-points) to 20 s (32 atoms, 24 k-points) on 16 vCPUs (AMD EPYC), summing to 11 min.", "r²SCAN+rVV10 single point, 94 runs: from 8 s (16 atoms, 2×2×2 k-mesh) to 24 s (28 atoms, 8 k-points) on 4 vCPUs (AMD EPYC), summing to 26 min.", "r²SCAN DFPT permittivity and Born charges with their ground state (4 atoms, 256 k-points, further k-points of its own for the field's response): 36 s on 4 vCPUs (AMD EPYC).", "phono3py and FourPhonon, phonon Boltzmann transport with three-phonon scattering and randomly sampled four-phonon processes, after a fit of force constants to given forces (4 atoms, 3,249 three-phonon q-points): 2.9 min on 16 vCPUs (AMD EPYC).", "Together these used 5.4 vCPU-hours."]}}